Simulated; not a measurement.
{"formula": "CoPdAl2", "space_group": "P4/mmm", "property": "magnetic ground state among collinear orders", "method": {"name": "r²SCAN", "program": "dft", "known_error": "On metals of V to Ni other than oxides and halides in our tests, it told rightly whether a magnet has a net moment or is an antiferromagnet in 82 of 96, made strong magnets' net moments 14% too large on average, and gave moments to 13 of 22 that have no magnetic order. Its competing phases and elements may have used any of our builds. Put on one zero, their energies agreed within 0.13 meV per atom in nine of ten, but about one magnetic run in fifty ended in another state."}, "notes": ["The moments are spins alone, and a site's is that within a sphere whose radius is about 0.4 of its atom's shortest bond.", "The polarisation is averaged over about 0.1 eV.", "Moments that are too large can reverse the polarisation's sign, as they do in iron.", "r²SCAN puts the magnetic metals Cr, Fe and Co too low in energy beside many of their compounds, so one that has been made can seem unstable, most of all where that element is among its competing phases.", "In our tests r²SCAN made most magnetic metals' net moments too large, a few by over half. A weak moment can be several times too large, and even a large one may not be real."], "caution": "Some of these results are doubtful; see the notes after them.", "values": {"magnetic_order": "ferromagnetic", "kind_of_order_is_decided_in_this_method": true, "net_moment_μB_per_formula_unit": 0.86, "magnetisation_T": 0.2, "site_moments_μB": {"Co": 0.97, "Pd": 0.04}, "spin_polarisation_at_fermi_level_percent": 19, "list_of_orders": [{"order": "parallel spins", "energy_meV_per_magnetic_atom": 0}, {"order": "spins opposed in none of the Co–Co pairs at 2.94 Å and half at 5.94 Å", "energy_meV_per_magnetic_atom": 18.8}, {"order": "spins opposed in none of the Co–Co pairs at 2.94 Å and all at 5.94 Å", "energy_meV_per_magnetic_atom": 41}, {"order": "spins opposed in 1/4 of the Co–Co pairs at 2.94 Å and none at 5.94 Å", "energy_meV_per_magnetic_atom": 48}, {"order": "spins opposed in all of the Co–Co pairs at 2.94 Å and none at 5.94 Å", "energy_meV_per_magnetic_atom": 170}]}, "structure": {"cell": {"a": 2.944, "c": 5.933}, "sites": [["Co", "1a", 0, 0, 0], ["Pd", "1b", 0, 0, 0.5], ["Al", "2h", 0.5, 0.5, 0.227]], "relaxed_in": "r²SCAN", "starting_structure": "a calculated one from the Alexandria database"}, "ground_state": {"method": "r²SCAN", "program": "dft", "energy_above_hull_meV_per_atom": 15}, "notes_on_the_results": {"notes": ["By their coarse meshes of k-points, the list's energies can be several meV off.", "This is the lowest state found from ten collinear starts. The list's distances and energies, per Co, are from rougher runs with fewer k-points, on the structure relaxed from parallel spins. With the two compared states relaxed and with the full k-points, the best other state of short period (spins opposed in none of the pairs at 2.94 Å and all at 5.94 Å) lies 39 meV per Co higher. An order that turns over less often, as with two layers up and two down, or unevenly, as with one spin in four, lies closer to parallel spins, at +22 meV per Co with the full k-points, but isn't counted as the best other state. The list leaves out further states, from +65 up."]}}